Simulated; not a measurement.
{"formula": "SrGaTeO5", "space_group": "C2/c", "property": "band gap", "method": {"name": "HSE06, without phonons or spin–orbit coupling, but for the values that name the coupling", "program": "dft", "known_error": "In our tests HSE06 closed several narrow gaps, of up to 0.3 eV, and an optical one of 0.75 eV. A zero can also be false where the real crystal has a lower symmetry."}, "notes": ["The calculation keeps the crystal's symmetry, so it could miss a gap that needs orbitals or charges to order, or atoms to pair."], "caution": "The crystal's structure or ground state is in some doubt; see the notes after the results.", "structure": {"cell": {"a": 6.968, "b": 9.372, "c": 7.594, "beta": 114.24}, "sites": [["Sr", "4e", 0, 0.3333, 0.25], ["Ga", "4e", 0, 0.6873, 0.25], ["Te", "4a", 0, 0, 0], ["O", "4e", 0, 0.0645, 0.25], ["O", "8f", 0.1003, 0.204, 0.6021], ["O", "8f", 0.1925, 0.4405, 0.9185]], "relaxed_in": "r²SCAN", "starting_structure": "a calculated one from the Alexandria database"}, "values": {"band_gap_eV": 0.0, "band_gap_with_spin_orbit_eV": 0.0}, "ground_state": {"method": "r²SCAN", "program": "dft", "energy_above_hull_meV_per_atom": 115, "band_gap_eV": 0.0, "band_gap_with_spin_orbit_eV": 0.0, "magnetic_order": "none"}, "notes_on_the_results": {"notes": ["The valence and conduction bands overlap, by at least 0.62 eV.", "When HSE06 is made self-consistent with spin–orbit coupling, any gap is still under 0.05 eV.", "The remaining notes are on the crystal's structure and ground state.", "By the formula's charges, its Te has a partly filled s shell, so in the real crystal those ions may split into two valences and open a gap. In our tests BaBiO₃, SrBiO₃ and BiO₂ were metals with one Bi site, but had gaps in lower forms with two."]}, "run_times": {"this_property": ["HSE06 single point with band energies (16 atoms, 84 k-points, bands at 8 k-points): 25 s on 16 vCPUs (AMD EPYC).", "HSE06+SOC single point with band energies (16 atoms, 84 k-points, bands at 1 k-point): 2.8 min on 32 vCPUs (AMD EPYC).", "Together these used 96 vCPU-minutes."]}}